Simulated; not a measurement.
{"material": "amorphous Al₇₄B₂₆ oxide", "nominal_atomic_percent": {"Al": 29.6, "B": 10.4, "O": 60.0}, "how_its_cells_were_made": "The learned potential PET-MAD-S 1.6 cooled 6 melts of about 100 atoms (starting temperature 3400 to 3700 K) at 93 to 100 K/ps, with its pressure corrected to DFT's, to 45% of their starting temperature, and then to 300 K in a few ps. VASP, in r²SCAN+rVV10 without spin, then relaxed each glass's atoms and volume at 0 K. Springs kept the hot anions from pairing. So fast a quench leaves more disorder than a real glass has, and the composition may really crystallise or unmix.", "cell": "Number 1 of 6. One cell's values scatter about the glass's.", "atoms_in_the_cell": {"Al": 30, "B": 10, "O": 60}, "structure": {"method": "A learned potential's quench, last relaxed in r²SCAN+rVV10 by our DFT code.", "cubic_cell_side_angstrom": 10.463, "positions_angstrom": {"Al": [[9.11, 9.62, 4.59], [6.2, 2.13, 0.25], [3.78, 0.25, 9.88], [4.12, 2.4, 5.64], [9.61, 6.88, 5.99], [8.87, 6.81, 2.81], [5.5, 1.24, 7.63], [3.51, 4.76, 4.02], [10.34, 9.36, 7.67], [4.02, 3.05, 8.87], [6.14, 9.62, 0.84], [3.56, 1.39, 3.19], [1.68, 8.34, 10.36], [10.34, 1.84, 7.24], [1.3, 3.23, 2.34], [1.6, 9.27, 2.95], [3.9, 5.5, 6.67], [1.57, 6.27, 2.16], [1.68, 7.3, 7.3], [5.68, 3.8, 2.83], [1.54, 2.94, 9.8], [7.16, 5.94, 5.32], [6.81, 0.87, 4.46], [9.56, 2.39, 4.34], [9.46, 9.15, 1.43], [9.73, 4.4, 1.42], [5.96, 8.59, 5.53], [1.4, 0.64, 5.41], [3.23, 5.85, 9.67], [5.92, 6.71, 2.77]], "B": [[8.22, 0.24, 8.08], [8.83, 6.52, 10.37], [7.95, 6.16, 8.18], [5.33, 7.63, 0.07], [5.88, 5.18, 7.82], [4.37, 9.81, 3.71], [7.34, 3.44, 4.5], [5.77, 9.33, 8.3], [8.52, 0.74, 0.9], [2.52, 7.43, 4.83]], "O": [[0.52, 6.21, 6.7], [2.18, 1.81, 2.3], [2.82, 4.18, 9.61], [3.92, 2.14, 7.36], [6.51, 4.51, 4.49], [3.0, 1.19, 4.94], [0.64, 10.08, 4.18], [7.75, 10.02, 1.27], [10.03, 3.26, 2.87], [9.82, 0.41, 1.05], [6.84, 0.03, 8.16], [2.02, 7.55, 3.47], [2.93, 1.77, 9.78], [9.65, 8.68, 6.12], [8.13, 6.32, 6.83], [5.57, 8.01, 1.46], [5.68, 2.34, 9.06], [9.05, 9.83, 8.71], [5.25, 0.4, 3.42], [6.97, 5.29, 8.59], [8.88, 5.2, 0.17], [5.22, 0.58, 0.53], [0.49, 2.77, 8.49], [3.03, 6.43, 7.96], [5.93, 8.67, 9.75], [10.33, 5.89, 2.28], [3.31, 6.33, 5.07], [8.97, 7.55, 0.81], [3.53, 4.08, 5.69], [0.82, 0.25, 7.05], [3.09, 9.25, 10.4], [5.72, 5.77, 6.57], [8.67, 1.28, 7.34], [4.62, 10.23, 8.35], [8.68, 6.89, 9.03], [7.24, 9.66, 5.02], [2.11, 8.22, 5.83], [2.08, 6.63, 0.43], [0.82, 8.77, 1.42], [5.84, 8.44, 7.26], [7.91, 1.84, 0.48], [4.46, 8.96, 4.7], [0.72, 3.65, 0.73], [5.8, 1.56, 5.85], [5.59, 3.38, 1.2], [4.71, 4.6, 8.17], [0.38, 2.13, 5.5], [4.29, 2.98, 3.7], [4.74, 5.42, 2.89], [9.17, 8.57, 3.13], [7.4, 6.0, 2.33], [6.27, 7.21, 4.46], [6.93, 2.51, 3.55], [8.81, 6.34, 4.55], [3.24, 9.96, 2.9], [8.44, 3.4, 5.24], [2.12, 4.73, 2.91], [8.7, 0.86, 4.2], [1.01, 8.32, 8.64], [4.75, 6.53, 10.17]]}}, "density": {"method": "The volume that VASP's r²SCAN+rVV10 gave after the learned potential's quench.", "known_error": "It was 4% from the measured density (root mean square) in 45 oxide glasses and dense films.", "g_per_cm3": 2.72}, "thermal_conductivity": {"method": "Calculated by the harmonic theory of Allen and Feldman, in r²SCAN+rVV10 without spin, by our plane-wave PAW DFT code. That relaxed the cell's atoms again at its volume, to 0.003 eV/Å, and found its force constants by perturbation theory, at 500 eV and Γ. They were interpolated to 4×4×4 wavevectors, with the long-ranged forces of the Born charges. A mode's diffusivity sums its couplings to the others by the heat flux, and we gave that sum's delta function a Gaussian's standard deviation of 1.7 meV, which is four spacings of the lower half of the modes. The modes have Bose–Einstein statistics, and the structure is frozen at every temperature. Anharmonicity, the long free paths of sound waves, any electrons' heat and a film's interfaces are left out.", "known_error": "It usually reads low, and it failed its check on films. For about 55 bulk oxide glasses at room temperature, it gave a median 0.8 of the measured value, and 0.65 to 1.1 for eight in ten. About a quarter of those were measured as diffusivities, which we multiplied by our own heat capacities. For 19 oxide and nitride films the median was 0.8 too, but that range was 0.5 to 1.6, and it predicted the changes between one laboratory's films no better than assuming none. In–Zn and In–Ga–Zn oxides read 0.45 to 0.75, and no oxide of Hf or Zr could be checked. Other temperatures are nearly unchecked, and the cold values can be much lower still, as Si₃N₄'s was at 100 K.", "at_300_k_w_per_m_k": 1.08, "along_x_y_and_z_at_300_k_w_per_m_k": [1.08, 1.04, 1.13], "by_temperature_w_per_m_k": {"100 K": 0.448, "150 K": 0.68, "200 K": 0.856, "250 K": 0.986, "300 K": 1.08, "400 K": 1.21, "500 K": 1.28, "600 K": 1.33}}, "dielectric_response": {"method": "Perturbation theory in r²SCAN+rVV10 by our DFT code, on a shifted 2×2×2 mesh, with the ions' part from the harmonic modes at Γ. One soft mode can dominate that part in a cell.", "known_error": "These weren't themselves checked against measurements. In 356 oxide cells both constants were a median 2% above those of a method in VASP, whose static constant erred by about 25% against measured oxides. That one was 1.6 to 1.8 times too high for five of nine films with much La or Zr, and only 0.4 to 0.6 of the four highest measured constants, those of Nb₂O₅, SrTa₂O₆, LaLuO₃ and a bismuth borate.", "electronic_dielectric_constant": 2.58, "static_dielectric_constant": 6.09, "mean_born_charges_e": {"Al": 2.7, "B": 2.13, "O": -1.7}}, "run_times": ["r²SCAN+rVV10 relaxation, perturbation theory with a field and Allen–Feldman sums in our DFT code (100 atoms): 372 s on 16 vCPUs (AMD EPYC)."]}